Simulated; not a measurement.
{"formula": "Cr2GeVS6", "space_group": "R3", "property": "Bader charges", "method": {"name": "r²SCAN, with Bader's analysis of the density", "program": "our DFT code", "known_error": "In our tests on over 100 crystals, our DFT code's and VASP's mean charges of an element differed by 0.01 e in the median, and by about 0.3 e at most, in perchlorates, where our DFT code's match a calculation with all the electrons."}, "notes": ["A Bader charge is not an oxidation state: in a salt it's usually smaller, and in an alloy it also counts how the atoms share the space.", "Our own script averages the atoms' charges, and gives any maximum of the density on a bond between two like atoms of a non-metal or metalloid to those atoms.", "The remaining notes are on the crystal's structure and ground state.", "r²SCAN can choose the wrong magnetic order, or give one to a crystal that really has none."], "caution": "The crystal's structure or ground state is in some doubt; see the notes after the results.", "structure": {"cell": {"a": 6.077, "c": 16.396}, "sites": [["Cr", "3a", 0, 0, 0], ["Cr", "3a", 0, 0, 0.5012], ["Ge", "3a", 0, 0, 0.1926], ["V", "3a", 0, 0, 0.6907], ["S", "9b", 0.0086, 0.6967, 0.0944], ["S", "9b", 0.0071, 0.3134, 0.5933]], "relaxed_in": "r²SCAN", "starting_structure": "a calculated one from the Alexandria database"}, "values": {"mean_charges_e": {"Cr": 1.41, "Ge": 1.35, "V": 1.43, "S": -0.93}, "mean_basin_volumes_Å3": {"Cr": 9.7, "Ge": 11.6, "V": 10.3, "S": 22.2}}, "ground_state": {"method": "r²SCAN", "program": "our DFT code", "energy_above_hull_meV_per_atom": 83, "magnetic_order": "antiferromagnetic"}, "notes_on_the_results": {"notes": ["The remaining notes are on the crystal's structure and ground state.", "In its magnetic order, a distortion strains the crystal by up to 0.5% and shifts atoms by up to 0.02 Å, which is averaged out in the structure that is given.", "Without a U, the gap in r²SCAN of a compound with moments on an open d shell can be several times too narrow."]}, "run_times": {"this_property": ["Our DFT code, r²SCAN single point with Bader charges (20 atoms, 108 k-points, spin-polarised): 89 s on 16 vCPUs (AMD EPYC)."]}}